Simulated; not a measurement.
{"formula": "Hf7ZrO16", "space_group": "P-1", "property": "band gap", "method": {"name": "HSE06, without phonons or spin–orbit coupling, but for the values that name the coupling", "program": "dft"}, "notes": ["Whether the gap is direct is left open, since the calculated cell is nearly 4 copies of a smaller one, whose bands it folds together.", "The change that spin–orbit coupling makes to the gap is from HSE06 made self-consistent with it."], "structure": {"cell": {"a": 8.501, "b": 8.502, "c": 9.49, "alpha": 110.88, "beta": 108.04, "gamma": 104.81}, "sites": [["Hf", "2i", 0.1248, 0.1172, 0.284], ["Hf", "2i", 0.1249, 0.6171, 0.784], ["Hf", "2i", 0.1667, 0.4087, 0.0337], ["Hf", "2i", 0.166, 0.9085, 0.5341], ["Hf", "2i", 0.3331, 0.091, 0.9659], ["Hf", "2i", 0.3327, 0.59, 0.4655], ["Hf", "2i", 0.375, 0.3833, 0.7161], ["Zr", "2i", 0.3758, 0.8832, 0.2169], ["O", "2i", 0.0886, 0.1317, 0.887], ["O", "2i", 0.0887, 0.6315, 0.387], ["O", "2i", 0.1094, 0.6458, 0.0139], ["O", "2i", 0.1103, 0.1475, 0.5154], ["O", "2i", 0.1317, 0.345, 0.2349], ["O", "2i", 0.1318, 0.8452, 0.7348], ["O", "2i", 0.2442, 0.9525, 0.3635], ["O", "2i", 0.2447, 0.4518, 0.8629], ["O", "2i", 0.2551, 0.0494, 0.1371], ["O", "2i", 0.2552, 0.5479, 0.637], ["O", "2i", 0.3667, 0.1546, 0.7648], ["O", "2i", 0.3678, 0.6529, 0.2649], ["O", "2i", 0.3896, 0.3528, 0.4847], ["O", "2i", 0.3895, 0.8528, 0.9837], ["O", "2i", 0.4098, 0.8668, 0.612], ["O", "2i", 0.4113, 0.368, 0.1122]], "relaxed_in": "r²SCAN", "starting_structure": "an ordered model of a disordered alloy, made by putting other elements into a structure from the Materials Project or the Crystallography Open Database and relaxing it with the learned potential PET-OMat"}, "values": {"band_gap_eV": 5.59, "gap_type": null, "least_direct_gap_eV": null, "band_gap_with_spin_orbit_eV": 5.59}, "ground_state": {"method": "r²SCAN", "program": "dft", "energy_above_hull_meV_per_atom": 0, "band_gap_eV": 4.5, "band_gap_with_spin_orbit_eV": 4.49, "magnetic_order": "none"}, "notes_on_the_results": {"on_the_method": {"known_error": "In our tests on crystals other than halides to which it gave 4 to 6 eV, HSE06 missed 14 measured band gaps by 0.4 eV on average, nearly always too narrow, and 28 edges of absorption by as much, either way."}}, "run_times": {"this_property": ["HSE06 single point with band energies, 2 runs (48 atoms): 51 s (8 k-points, bands at 2 k-points) and 69 s (12 k-points, bands at 6 k-points) on 32 vCPUs (AMD EPYC).", "HSE06+SOC single point with band energies (48 atoms, 8 k-points, bands at 2 k-points): 15 min on 32 vCPUs (Intel Xeon).", "Together these used 9.0 vCPU-hours."]}}